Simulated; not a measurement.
{"formula": "Ca2ZnPN", "space_group": "P2_1/m", "property": "Seebeck coefficient against doping and temperature", "of": {"carriers": "electrons"}, "method": {"name": "Boltzmann equation at a constant relaxation time, on HSE06's bands with spin–orbit coupling, as our own script fitted them to its levels and r²SCAN's", "program": "The DFT code and BoltzTraP2 26.3.1", "known_error": "In our only tests with gaps over 1 eV in r²SCAN, on three oxides and TiCoSb, whose gaps reach 2.2 eV, it fell short of all 14 measured coefficients, typically by a third."}, "notes": ["BoltzTraP2 interpolated the bands from 586 k-points that symmetry leaves distinct, and misses further points near the edges by about 2 meV.", "Each mass is that of one parabolic band with as many electrons and the same conductivity or Seebeck coefficient.", "The values without an axis are for grains of all orientations side by side. In so low a symmetry the axes are the conductivity's principal ones, which are found anew at each doping and temperature.", "While one sign of carrier conducts, the coefficient depends on how the relaxation time changes with energy, and not on its length. The second set of values has scattering in proportion to the density of states, which in doped crystals missed measurements by more, nearly always falling short, and sometimes had the wrong sign.", "The highest power factor is sought among the dopings of 10¹⁷ to 10²¹ per cm³ that give the coefficient the carriers' own sign, and leave the Fermi level within 0.5 eV of the gap.", "Doping only moves the Fermi level in the static crystal's bands, which is crude at 10²¹ per cm³. Phonon drag and polarons are left out, and whether the crystal can be so doped or so heated isn't calculated.", "The remaining notes are on the crystal's structure and ground state.", "The gap in r²SCAN is typically 20 to 30% too narrow, by our tests."], "caution": "Some of these results are doubtful; see the notes after them.", "structure": {"cell": {"a": 6.582, "b": 3.768, "c": 7.902, "beta": 107.37}, "sites": [["Ca", "2e", 0.1739, 0.25, 0.3755], ["Ca", "2e", 0.194, 0.25, 0.9657], ["Zn", "2e", 0.5264, 0.25, 0.7457], ["P", "2e", 0.6902, 0.25, 0.3029], ["N", "2e", 0.8301, 0.25, 0.8271]], "relaxed_in": "r²SCAN", "starting_structure": "a calculated one from the Alexandria database"}, "values": {"net_doping_per_cm3": [1e+18, 1e+19, 1e+20, 1e+21], "seebeck_coefficient_microvolt_per_K": {"300 K": [-610, -412, -222, -77], "600 K": [-703, -505, -309, -130], "900 K": [-750, -552, -355, -165]}, "seebeck_coefficient_with_scattering_by_density_of_states_microvolt_per_K": {"300 K": [-543, -346, -161, -42], "600 K": [-642, -444, -250, -90], "900 K": [-699, -502, -306, -129]}, "seebeck_coefficient_by_axis_microvolt_per_K": {"best conducting": {"300 K": [-618, -420, -230, -86], "600 K": [-715, -517, -321, -141], "900 K": [-761, -563, -366, -175]}, "second": {"300 K": [-607, -410, -220, -75], "600 K": [-698, -500, -304, -124], "900 K": [-744, -546, -348, -158]}, "third": {"300 K": [-601, -403, -212, -61], "600 K": [-686, -488, -292, -113], "900 K": [-734, -536, -338, -152]}}, "conductivity_over_relaxation_time_1e18_per_ohm_m_s": {"300 K": [0.031, 0.31, 3.0, 25], "600 K": [0.026, 0.26, 2.6, 22], "900 K": [0.022, 0.22, 2.2, 20]}, "conductivity_over_relaxation_time_by_axis_1e18_per_ohm_m_s": {"best conducting": {"300 K": [0.038, 0.39, 3.8, 34], "600 K": [0.035, 0.35, 3.5, 32], "900 K": [0.032, 0.32, 3.1, 29]}, "second": {"300 K": [0.032, 0.32, 3.2, 25], "600 K": [0.026, 0.26, 2.6, 22], "900 K": [0.022, 0.22, 2.2, 19]}, "third": {"300 K": [0.022, 0.22, 2.2, 15], "600 K": [0.017, 0.17, 1.6, 13], "900 K": [0.013, 0.13, 1.3, 11]}}, "undoped_seebeck_coefficient_microvolt_per_K": {"900 K": 519}, "undoped_seebeck_coefficient_with_scattering_by_density_of_states_microvolt_per_K": {"900 K": 913}, "undoped_seebeck_coefficient_by_axis_microvolt_per_K": {"best conducting": {"900 K": 732}, "second": {"900 K": -71}, "third": {"900 K": -351}}, "undoped_conductivity_over_relaxation_time_1e18_per_ohm_m_s": {"900 K": 0.00037}, "undoped_conductivity_over_relaxation_time_by_axis_1e18_per_ohm_m_s": {"best conducting": {"900 K": 0.00086}, "second": {"900 K": 0.00015}, "third": {"900 K": 0.00011}}, "undoped_carriers_of_each_sign_per_cm3": {"900 K": 4000000000000000.0}, "fermi_level_above_the_conduction_band_bottom_eV": {"300 K": [-0.11, -0.05, 0.01, 0.12], "600 K": [-0.29, -0.18, -0.05, 0.1], "900 K": [-0.5, -0.32, -0.14, 0.07]}, "conductivity_mass_in_electron_masses": {"300 K": [0.91, 0.91, 0.92, 1.1], "600 K": [1.1, 1.1, 1.1, 1.3], "900 K": [1.3, 1.3, 1.3, 1.4]}, "seebeck_mass_in_electron_masses": {"300 K": [2.5, 2.5, 2.5, 2.7], "600 K": [2.5, 2.5, 2.5, 2.5], "900 K": [2.4, 2.4, 2.4, 2.3]}, "highest_power_factor_over_relaxation_time_1e10_W_per_m_K2_s": {"300 K": 18, "600 K": 39, "900 K": 54}, "doping_at_that_power_factor_per_cm3": {"300 K": 3e+20, "600 K": 6e+20, "900 K": 9e+20}, "seebeck_coefficient_at_that_power_factor_microvolt_per_K": {"300 K": -135, "600 K": -163, "900 K": -174}, "gap_of_these_bands_eV": 1.69}, "ground_state": {"method": "r²SCAN", "program": "dft", "energy_above_hull_meV_per_atom": 16, "magnetic_order": "none"}, "notes_on_the_results": {"notes": ["The bands are r²SCAN's, corrected by a fit to HSE06's own levels at 46 k-points. Near the edges the fit misses a point that is left out of it by about 5 meV, on average.", "The bands have a gap of 1.69 eV, against a gap of 1.17 eV in r²SCAN with spin–orbit coupling.", "Within 0.3 eV of their bottom, the conduction bands have minima at a point near k = (0.3, 0.5, −0.19) (2 valleys, shared by 2 bands). Here k is in the reciprocal axes of the conventional cell. Valleys with a barrier of under 15 meV between them count as one.", "The undoped values hang on the gap, and the coefficient above all on the assumption that electrons and holes have the same relaxation time. At 900 K they hold only for a perfect crystal, since a real one's defects can outnumber so few carriers. At 900 K the coefficient can be tens of μV/K off, since the sums count no state over 18 kT from the Fermi level. At 300 and 600 K the gap is too wide for the sums to give them."]}, "run_times": {"this_property": ["r²SCAN+SOC single point with band energies, 9 runs (10 atoms, 50 k-points): from 6 s (bands at 12 k-points) to 25 s (bands at 126 k-points) on 16 vCPUs, summing to 2.2 min.", "Gaussian-process model of a hybrid's correction to the bands, 3 runs: 1 to 2 s each on 4 vCPUs (AMD EPYC), summing to 4 s.", "HSE06+SOC single point with band energies, 2 runs (10 atoms, 30 k-points, light settings): 46 s (bands at 19 k-points) and 51 s (bands at 15 k-points) on 16 vCPUs (AMD EPYC).", "BoltzTraP2, band interpolation and Boltzmann transport (10 atoms, 7 bands, 586 irreducible k-points): 22 s on 4 vCPUs (AMD EPYC).", "BoltzTraP2, band interpolation and search for valleys (10 atoms, 7 bands, 586 irreducible k-points): 19 s on 4 vCPUs (AMD EPYC).", "Together these used 64 vCPU-minutes."]}}